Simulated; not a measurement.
{"formula": "ScSbO4", "space_group": "C2/c", "property": "relaxed structure and formation energy", "method": {"name": "r²SCAN", "program": "dft", "known_error": "On oxides and halides in our tests, it missed measured formation enthalpies by 0.07 eV per atom and volumes by 1% on average. Its competing phases and elements may have used any of our builds. Put on one zero, their energies agreed within 0.13 meV per atom in nine of ten, but about one magnetic run in fifty ended in another state."}, "notes": ["A learned potential took the relaxation's first steps, and DFT finished it. No distortion of lower symmetry was looked for, except any that an order of spins or orbitals brings, so the crystal may be unstable against one.", "The values with spin–orbit coupling rest on a further run, with no atom moved. All the others leave it out.", "The hull is built from a list of measured and predicted phases of these elements, in the same method. Most of those were relaxed by a learned potential and then loosely by DFT, which in a few left the potential's cell as it was.", "In our tests the cohesive energies of 22 transition metals missed by 0.4 eV per atom on average, and a compound carries its elements' errors in proportion.", "A label such as O1 counts that element's sites, in the structure's order.", "The formation energy is relative to hcp Sc (ferromagnetic in r²SCAN, unlike the real metal; the moments lower that metal by about 40 meV per Sc atom), rhombohedral Sb and O₂ molecules.", "The gap in r²SCAN is typically 20 to 30% too narrow, by our tests."], "caution": "Some of these results are doubtful; see the notes after them.", "structure": {"cell": {"a": 6.744, "b": 10.662, "c": 4.924, "beta": 130.5}, "sites": [["Sc", "4e", 0, 0.1475, 0.25], ["Sb", "4e", 0, 0.5942, 0.25], ["O", "8f", 0.1733, 0.2884, 0.6696], ["O", "8f", 0.2387, 0.4642, 0.2571]], "relaxed_in": "r²SCAN", "before_relaxation": {"source": "a calculated one from the Alexandria database", "space_group": "C2/c", "cell": {"a": 6.812, "b": 10.778, "c": 4.974, "beta": 130.46}, "sites": [["Sc", "4e", 0, 0.148, 0.25], ["Sb", "4e", 0, 0.5941, 0.25], ["O", "8f", 0.1743, 0.2876, 0.6699], ["O", "8f", 0.2398, 0.4646, 0.2588]]}}, "values": {"formation_energy_eV_per_atom": -2.487, "energy_above_hull_meV_per_atom": 69, "cohesive_energy_eV_per_atom": 5.48, "band_gap_eV": 3.28, "gap_is_direct": false, "least_direct_gap_eV": 3.37, "density_g_per_cm3": 5.69, "volume_Å3_per_atom": 11.22, "magnetic_order": "none", "formation_energy_with_spin_orbit_eV_per_atom": -2.48, "band_gap_with_spin_orbit_eV": 3.28, "least_direct_gap_with_spin_orbit_eV": 3.38, "dimensions_of_bonding": 3, "is_polar": false, "nearest_neighbours_Å": {"Sb–O": 1.92, "Sc–O": 2.08}, "neighbours": {"Sc": "8 O (6 at 2.08 to 2.20 and 2 at 2.65 Å)", "Sb": "6 O (2 at 1.92, 2 at 2.00 and 2 at 2.11 Å)", "O1": "1 Sb at 1.92 Å and 2 Sc at 2.08 and 2.18 Å", "O2": "2 Sb at 2.00 and 2.11 Å and 2 Sc at 2.20 and 2.65 Å"}, "shortest_distances_of_other_pairs_Å": {"Sb–Sb": 3.18, "Sc–Sc": 3.38, "Sc–Sb": 3.42}, "lowest_mixture_of_other_formulas": [{"formula": "Sc11Sb3O24", "space_group": "P1", "share_of_atoms": 0.576, "formation_energy_eV_per_atom": -3.249, "structure_is_by_analogy": true}, {"formula": "Sb2O5", "space_group": "C2/c", "share_of_atoms": 0.424, "formation_energy_eV_per_atom": -1.415}], "energy_above_that_mixture_meV_per_atom": -16}, "notes_on_the_results": {"notes": ["Through its 8 O, Sc shares edges with 4 Sc and 4 Sb, and corners with 4 Sb. Through its 6 O, Sb shares edges with 4 Sc and 2 Sb, and corners with 4 Sc.", "The crystal lies 69 meV per atom above another structure of this formula, one from OQMD in space group P2_1/c. That structure has a formation energy of −2.556 eV per atom and 11.8 Å³ per atom, and is listed with 12 atoms in its primitive cell. On its own mesh of k-points, that structure's gap is 3.0 eV in r²SCAN.", "No moments survive from a start with parallel spins.", "The band gap is indirect, from the zone-boundary point k = (0, 1, 0) to Γ. The least direct gap lies at Γ. Here k is in the reciprocal axes of the conventional cell."]}, "run_times": {"relaxation_and_ground_state": ["The learned potential PET-MAD, first guess at the structure, which DFT may not use (12 atoms): 13 s on 4 vCPUs (AMD EPYC).", "r²SCAN single point, 3 runs (12 atoms): from 8 s (45 k-points) to 25 s (288 k-points) on 4 vCPUs (Intel Xeon), summing to 45 s.", "r²SCAN relaxation (12 atoms, 75 k-points, 6 steps): 19 s on 4 vCPUs (Intel Xeon).", "r²SCAN single point with band energies (12 atoms, 75 k-points, bands at 124 k-points): 11 s on 16 vCPUs (Intel Xeon).", "r²SCAN single point with band energies (12 atoms, 75 k-points, bands at 11 k-points): 11 s on 4 vCPUs (Intel Xeon).", "r²SCAN+SOC single point with band energies (12 atoms, 45 k-points, bands at 12 k-points): 5 s on 16 vCPUs (AMD EPYC).", "Together these used 10 vCPU-minutes."]}}